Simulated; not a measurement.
{"formula": "PaPuS4", "space_group": "P4/mmm", "property": "band gap", "method": {"name": "HSE06, without phonons or spin–orbit coupling", "program": "dft", "known_error": "We have no test on such magnets, and in our tests on four magnetic dioxides of actinides HSE06 missed the measured gap by 0.3 eV on average."}, "notes": ["The least direct gap is taken within one spin.", "HSE06 with spin–orbit coupling isn't set up here for magnets.", "Spin–orbit coupling, which is left out, splits a partly filled f shell, and may change this gap markedly.", "The remaining notes are on the crystal's structure and ground state.", "Few compounds of Pa have been made, so a missing competing phase is likelier than usual.", "A partly filled 5f shell has several states in r²SCAN, and a calculation can end in one that is up to 0.1 eV per atom above the lowest, with another gap and another ranking of the magnetic orders.", "r²SCAN puts the filled 5f levels of protactinium and plutonium too high and the empty ones too low, which can close a gap, and then makes its magnetic order unreliable.", "r²SCAN can give a metal moments that are too large, or that the real one lacks, and can choose the wrong order."], "caution": "The crystal's structure or ground state is in some doubt; see the notes after the results.", "values": {"band_gap_eV": 0.88, "gap_type": "indirect", "valence_top_at": "Z", "conduction_bottom_at": "A", "least_direct_gap_eV": 1.15, "least_direct_gap_at": "Z", "band_gap_with_spin_orbit_eV": null}, "structure": {"cell": {"a": 4.593, "c": 6.548}, "sites": [["Pa", "1a", 0, 0, 0], ["Pu", "1d", 0.5, 0.5, 0.5], ["S", "4i", 0, 0.5, 0.2408]], "relaxed_in": "r²SCAN", "starting_structure": "a calculated one from the Alexandria database"}, "ground_state": {"method": "r²SCAN", "program": "dft", "energy_above_hull_meV_per_atom": 0, "band_gap_eV": 0.0, "band_gap_with_spin_orbit_eV": 0.0, "magnetic_order": "ferromagnetic"}, "notes_on_the_results": {"notes": ["Both edges belong to the majority spin.", "The structure was relaxed as a metal's, since r²SCAN leaves it no gap.", "The remaining notes are on the crystal's structure and ground state.", "The ground state's moments on plutonium are the spins alone, without the orbital moments that spin–orbit coupling brings. The real moments on plutonium, and their order, may be quite different, or they may vanish.", "A distortion to a lower symmetry strains the crystal by up to 0.3%, which is averaged out in the structure that is given.", "Spin–orbit coupling takes the ground state's density of states at the Fermi level from 0.13 to 0.42 per eV per atom."]}, "run_times": {"this_property": ["HSE06 single point with band energies, 2 runs (6 atoms, 96 k-points, bands at 7 k-points, spin-polarised): 2.7 to 3.6 min each on 16 vCPUs (Intel Xeon).", "PBEsol+U single point, 2 runs (6 atoms, 24 k-points, spin-polarised): 10 to 11 s each on 4 vCPUs (Intel Xeon).", "PBEsol+U search for the lowest filling of the orbitals (6 atoms, 24 k-points, spin-polarised, light settings): 33 s on 4 vCPUs (Intel Xeon).", "Together these used 1.7 vCPU-hours."]}}